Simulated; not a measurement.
{"formula": "Sr11In3Al4", "space_group": "Fm-3m", "property": "pair of antisites", "of": {"defect": "Al and In on each other's sites", "charge": 0}, "method": {"name": "r²SCAN supercell, relaxed in a fixed cell", "program": "dft", "known_error": "It wasn't checked against measurement; in our tests larger cells changed it by up to 0.52 eV, and may change it by more where the two atoms aren't neighbours or leave their sites."}, "notes": ["Two nearby atoms of unlike elements, from among Al, In and Sr, were exchanged in an antiferromagnetic supercell of 72 atoms that repeats every 12.4 Å, and all atoms were relaxed in the fixed cell.", "An element's sites are numbered in the order in which the structure lists them."], "caution": "The crystal's structure or ground state is in some doubt; see the notes after the results.", "structure": {"cell": {"a": 17.556}, "sites": [["Sr", "4a", 0, 0, 0], ["Sr", "4b", 0.5, 0.5, 0.5], ["Sr", "32f", 0.3689, 0.3689, 0.3689], ["Sr", "48h", 0, 0.1687, 0.1687], ["In", "24e", 0.2808, 0, 0], ["Al", "32f", 0.1952, 0.1952, 0.1952]], "relaxed_in": "r²SCAN", "starting_structure": "a calculated one from the Materials Project"}, "values": {"energy_to_exchange_two_nearby_atoms_eV": 0.43}, "ground_state": {"method": "r²SCAN", "program": "dft", "energy_above_hull_meV_per_atom": 4, "magnetic_order": "antiferromagnetic"}, "notes_on_the_results": {"notes": ["The cheapest pair that stays exchanged is Al–In (5.08 Å), whose exchange takes 0.43 eV.", "The mean distance to the atoms that were nearest to each site goes from 2.72 to 2.88 Å with In on Al's site (3 Al) and from 3.61 to 3.58 Å with Al on In's site (9 Sr, which end at 3.53 to 3.84 Å).", "The exchanged atoms' moments: Al −0.3 μB, against +0.0 on its own site. Each is counted in a sphere whose size follows the atom's shortest bond, so part of a change can come from that.", "A learned potential (PET-OMat) gave DFT its first guesses, and found no other low minimum by pushing the atoms around this pair, leaving aside any in which it goes back. Also relaxed: Al–In (5.07 Å), at the same energy; In–Sr1 (4.93 Å), 0.55 eV higher; another In–Sr1 (4.93 Å), 0.66 eV higher; Al–Sr4 (3.49 Å), 0.76 eV higher; Al–Sr3 (5.28 Å), 2.47 eV higher. Part of that comparison is only on the relaxation's coarser k-points. Al–Sr3 (3.44 Å) doesn't count, since on relaxing one of the two atoms goes back to its own site. Further pairs were relaxed only with that potential, which puts another Al–Sr4 (3.49 Å), In–Sr4 (3.55 Å), In–Sr4 (3.56 Å) and 8 more higher, though it can misrank them.", "The remaining notes are on the crystal's structure and ground state.", "DFT often gives a metal weak moments that the real one lacks, so this one's may not be real."]}, "run_times": {"this_property": ["The learned potential PET-OMat, relaxations of a supercell with an antisite pair, 2 runs (72 atoms): 41 s (1 defect position) and 46 s (17 defect positions) on 16 vCPUs (AMD EPYC).", "r²SCAN relaxation in a fixed cell, 9 runs (72 atoms, 8 k-points, spin-polarised): from 3.1 min (4 steps) to 44 min (7 steps) on 16 vCPUs, summing to 1.8 h.", "r²SCAN single point, 4 runs (72 atoms, spin-polarised): from 65 s (8 k-points) to 35 min (64 k-points) on 16 vCPUs (Intel Xeon), summing to 69 min.", "r²SCAN single point (72 atoms, 64 k-points, spin-polarised): 31 min on 32 vCPUs (Intel Xeon).", "Together these used 65 vCPU-hours.", "Its runs, timed or not, include those on the perfect crystal."]}}